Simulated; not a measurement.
{"formula": "Sc2MoO6", "space_group": "P4_2/mnm", "property": "lattice thermal conductivity", "of": {"temperature_K": 600}, "method": {"name": "the phonons' Boltzmann equation with three-phonon, four-phonon and isotope scattering, and wave-like tunnelling between branches, on forces from r²SCAN", "program": "The DFT code, phono3py 4.13 and FourPhonon 1.3, with our own scripts for the force constants", "known_error": "In our tests near 300 K, some in PBEsol, crystals that were too anharmonic for this method or had imaginary modes came out at 0.3 to 4 times the measured value."}, "notes": ["The crystal is taken as perfectly ordered, and any mixing of its elements on one kind of site, as in a solid solution, would usually lower the conductivity, and greatly if their masses differ widely.", "Wavevectors q are in the reciprocal axes of the conventional cell.", "The remaining notes are on the crystal's structure and ground state.", "The gap in r²SCAN is typically 20 to 30% too narrow, by our tests."], "caution": "Some of these results are doubtful; see the notes after them.", "structure": {"cell": {"a": 4.752, "c": 9.309}, "sites": [["Sc", "4e", 0, 0, 0.3333], ["Mo", "2a", 0, 0, 0], ["O", "4f", 0.2875, 0.2875, 0], ["O", "8j", 0.3101, 0.3101, 0.3472]], "relaxed_in": "r²SCAN", "starting_structure": "a calculated one from the Alexandria database"}, "values": {"conductivity_W_per_m_K": null}, "ground_state": {"method": "r²SCAN", "program": "dft", "energy_above_hull_meV_per_atom": 50, "magnetic_order": "none"}, "notes_on_the_results": {"notes": ["The conductivity isn't settled, since at 600 K the calculated widths of its phonons are on average 9.0% of their frequencies, and we trust this perturbation theory only up to 8%. The fitted force constants give no imaginary phonon.", "The solution itself came to 3.76 W/(m K), as a mean over directions. That and the figures below may be far off, and count as no values. In our tests, crystals that were too anharmonic mostly came out at 0.4 to 0.9 times their measured conductivities, but CuI at 4 times. The force constants were fitted to the forces in 66 randomly displaced supercells, with Born charges found by perturbation theory with r²SCAN.", "By direction, the solution came to 3.67 W/(m K) in the plane of a and b, and 3.93 along c.", "The heat capacity is 3.28 MJ/(m³ K). In displacements as large as classical thermal motion's, the cubic forces are 21% of the harmonic ones. The strongest bonds set that figure, which says little of a loosely held atom. Over all the modes, most of which carry little heat, the phonons' widths are on average 9.0% of their frequencies. Four-phonon collisions make 19% of the scattering of those that carry the heat.", "Half of the heat is carried by phonons below 90 cm⁻¹, and nine tenths below 250, in a spectrum that reaches 827. Half is carried by free paths of over 5.5 nm, in modes that hold 1.1% of the heat capacity. Half is carried by phonons that are faster than 4.1 km/s, and half by those that live longer than 1.1 ps. These medians follow whichever modes still carry the heat, so more scattering can raise them.", "By frequency, in steps of 50 cm⁻¹ from zero, the shares of the heat are 21, 35, 20, 10, 5, 4 and 2%, with 4% above 350. By branch, counted from the lowest at each wavevector, the first 6 carry 21, 17, 10, 5, 14 and 4%, and the other 48 together 28%.", "These are the 8 modes with the largest shares of the heat on this mesh of 405 wavevectors, each with its number of equivalent wavevectors, its frequency, speed and lifetime, and their joint share: branch 1 at q = (1/9, 0, 0), ×4, 34 cm⁻¹, 4.2 km/s, 24 ps, 5.8%; branch 5 at q = (0, 0, 1/5), ×2, 69 cm⁻¹, 9.5 km/s, 7.6 ps, 4.2%; branch 5 at q = (1/9, 0, 1/5), ×8, 88 cm⁻¹, 8.3 km/s, 2.6 ps, 4.1%; branch 1 at q = (1/9, 0, 1/5), ×8, 47 cm⁻¹, 4.2 km/s, 8.8 ps, 3.5%; branch 2 at q = (1/9, 0, 1/5), ×8, 57 cm⁻¹, 5.5 km/s, 4.7 ps, 3.2%; branch 1 at q = (0, 0, 1/5), ×2, 30 cm⁻¹, 4.0 km/s, 30 ps, 3.0%; branch 2 at q = (0, 0, 1/5), ×2, 30 cm⁻¹, 4.0 km/s, 30 ps, 3.0%; branch 2 at q = (1/9, 0, 0), ×4, 49 cm⁻¹, 6.2 km/s, 5.1 ps, 2.7%. The modes nearest Γ also stand for the longer waves that the mesh misses, so their shares, and those of the lowest frequencies, depend on the mesh. The four-phonon rates are sampled at random, so the lifetime and share of a mode that is scattered mostly that way can be far off.", "It would be 18% higher without four-phonon scattering, the same with one isotope of each element, and the same by relaxation times, which treat every collision as resisting the flow. Tunnelling between modes gives 29% of it, or 1.1 W/(m K), which is left out of the shares of the heat above. Our own correction for the longest sound waves, which phono3py's mesh samples poorly, gives 10% of the conductivity. In grains of 100 nm, whose walls scatter every phonon, it is 3.30 W/(m K), or 88% as much. Of the heat in those grains, tunnelling aside, half is carried below 106 cm⁻¹ and nine tenths below 263, and the lowest three branches carry 43%. Tunnelling isn't calculated again for the mean values without four-phonon scattering, with one isotope of each element and in grains, but is held at 1.1 W/(m K).", "By the fitted force constants, the lowest optical mode at Γ is 60 cm⁻¹, moving the atoms mostly perpendicular to c, with 58% of its kinetic energy on Mo and 41% on Sc; and the lowest mode of the waves that double the cell, at M, is 51 cm⁻¹, moving the atoms mostly perpendicular to c, with 50% of its kinetic energy on Mo and 46% on Sc.", "At 600 K its phonons are strongly damped. Heat then also shifts their frequencies, which is left out, and can change the value by a third or more.", "A separate calculation of its harmonic spectrum, by frozen waves, found no imaginary mode at its own wavevectors."]}, "run_times": {"this_property": ["Drawing of randomly displaced supercells: 2 s on 4 vCPUs (AMD EPYC).", "r²SCAN single point, 62 runs: from 7 s (54 atoms, 2×2×2 k-mesh) to 34 s (90 atoms, 8 k-points) on 16 vCPUs (AMD EPYC), summing to 17 min.", "r²SCAN single point, 8 runs: from 19 s (54 atoms, 6 k-points) to 27 s (72 atoms, 4 k-points) on 4 vCPUs (AMD EPYC), summing to 3.1 min.", "r²SCAN DFPT permittivity and Born charges with their ground state (18 atoms, 64 k-points, further k-points of its own for the field's response): 14 s on 16 vCPUs (AMD EPYC).", "phono3py and FourPhonon, phonon Boltzmann transport with three-phonon scattering and randomly sampled four-phonon processes, after a fit of force constants to given forces (18 atoms, 405 three-phonon q-points): 2.4 min on 16 vCPUs (Intel Xeon).", "Together these used 5.5 vCPU-hours."]}}